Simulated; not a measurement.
{"formula": "CaSiO3", "space_group": "C2/c", "property": "point defect", "of": {"defect": "Ca vacancy", "site": ["Ca", "4a", 0, 0, 0]}, "method": {"name": "HSE06 supercell at one k-point, with the atoms held where r²SCAN left them after a search in PBEsol, and corrected for its size", "program": "VASP 6.6.1, with our DFT code for the band gap and the permittivities, and pydefect 0.10.1 for the correction", "known_error": "This sort of defect wasn't checked systematically, but donors' levels deeper than 0.1 eV were 0.3 eV from measured ones on average, and anion vacancies' 0.5 eV; it binds localised holes less deeply than our study in r²SCAN, by up to 2 eV in the widest gaps."}, "notes": ["Only the nearest neighbours are listed, so longer bonds may be left out.", "The remaining notes are on the crystal's structure and ground state.", "A real form can lie above another if it is made at high pressure or temperature. DFT can also misrank two forms, as r²SCAN puts rutile above anatase, and hcp Co above bcc.", "The gap in r²SCAN is typically 20 to 30% too narrow, by our tests."], "caution": "Some of these results are doubtful; see the notes after them.", "values": {"host_band_gap_eV": 6.54, "stable_charges": null, "transition_levels": [{"charges": "+2/-1", "above_valence_band_eV": null, "below_conduction_band_eV": null}, {"charges": "-1/-2", "above_valence_band_eV": 1.21, "below_conduction_band_eV": 5.33}]}, "structure": {"cell": {"a": 6.826, "b": 11.846, "c": 19.59, "beta": 90.65}, "sites": [["Ca", "4a", 0, 0, 0], ["Ca", "4e", 0, 0.0045, 0.25], ["Ca", "4e", 0, 0.3288, 0.25], ["Ca", "4e", 0, 0.6578, 0.25], ["Ca", "8f", 0.0111, 0.3355, 0.5004], ["Si", "8f", 0.0933, 0.1703, 0.6279], ["Si", "8f", 0.2016, 0.2027, 0.1222], ["Si", "8f", 0.2066, 0.4615, 0.1249], ["O", "8f", 0.0517, 0.0574, 0.8739], ["O", "8f", 0.0561, 0.2815, 0.8748], ["O", "8f", 0.1096, 0.3327, 0.1237], ["O", "8f", 0.1452, 0.1491, 0.1936], ["O", "8f", 0.1523, 0.1546, 0.0479], ["O", "8f", 0.1547, 0.4876, 0.6974], ["O", "8f", 0.1581, 0.4849, 0.5524], ["O", "8f", 0.1911, 0.1721, 0.7022], ["O", "8f", 0.2009, 0.1703, 0.5565]], "relaxed_in": "r²SCAN", "starting_structure": "a measured one from the Crystallography Open Database"}, "ground_state": {"method": "r²SCAN", "program": "our DFT code", "energy_above_hull_meV_per_atom": 17, "magnetic_order": "none"}, "notes_on_the_results": {"notes": ["Charges from +2 to −2 were calculated, in a supercell of 180 atoms whose images lie 11.8 Å apart. There, at one mean-value k-point, away from Γ, VASP relaxed 43 defect structures with PBEsol, and then, with r²SCAN, the best at each charge that the defect held. A relaxation stops, often at its first step in the second functional, once it is predicted to gain under 4 meV more in the first or 8 meV in the second, and that gain is counted. One that runs out of steps may have up to 50 meV left. The size correction (after Kumagai and Oba) uses a static permittivity of 7.6 to 10.1 by axis. Of three sites it is on the one that is lowest at a charge of −2, by 0.08 and 0.11 eV in PBEsol. Its other charges were started only there, and on another site its levels may differ. Of the five sites that Ca has, only three were calculated.", "VASP then ran HSE06 on three of the defect's structures and on the perfect cell, with the atoms held. Those are the states that were stable in r²SCAN or might become so, and the hybrid hasn't tested any other charge. The valence-band top is the perfect cell's highest level, moved by r²SCAN's step from its k-point to the true top, and the gap of 6.5 eV is HSE06's by our DFT code.", "As the Fermi level rises through the gap, the defect's charge seems to go from +2 to −1, then −2. (+2/−1) isn't settled: at a charge of +1, its electron might trap itself in so polar a crystal, and no distortion that would trap it was calculated. The charge of +2 may not be stable at all, since the state at a charge of 0 may lie lower. The charge of −1 may not be stable at all, since the state at a charge of +1 may lie lower. (−1/−2) lies 1.21 eV above the valence-band top and 5.33 eV below the conduction-band bottom.", "Counting from the valence-band top, the study from r²SCAN's energies, in the same gap, has (0/−1) not settled; (−1/−2) at 2.24 eV. That study's energy at a charge of −1 isn't plain r²SCAN's, whose self-interaction tends to spread a carrier. The trapped hole's energy is taken from its orbital, as calculated in the same structure without that carrier.", "At a charge of −2, its 8 nearest O (at first 2.30 to 2.67 Å away) move by up to 0.3 Å outwards. At a charge of −1, with one unpaired electron and 79% of the atoms' spin on one O, its 8 nearest O (at first 2.30 to 2.67 Å away) move by up to 0.4 Å outwards. At a charge of +2, one O atom nearby moves 2.3 Å, into the empty site, and then has 2 O at 1.47 Å.", "At a charge of +2, HSE06 leaves a force of 1.1 eV/Å, net of any in the perfect cell, on an atom, so that state might gain up to some tenths of an eV by relaxing. With self-interaction taken out, the study in r²SCAN traps a hole 2.24 eV from the valence-band top, at a charge of −1. Methods can differ by half an eV or more on such a carrier, even on one structure.", "At a charge of +2 and 0 at least one starting structure didn't settle, or rearranged the whole cell, and is left out. At a charge of 0 or above, the vacancy's holes can bond the anions around it in many ways. So further starting structures brought those anions together, or moved one towards the empty site. The most promising new structures, if any, were also relaxed in r²SCAN, and count where it finds them clearly lower. A still lower one isn't ruled out.", "These further numbers aren't settled. By HSE06's own states, at +2, −1 and −2, (+2/−1) lies 0.50 eV above the valence-band top.", "HSE06 often makes so wide a gap too narrow, by a few tenths of an eV or, in the widest, by over 2 eV, so levels may lie further from one edge or both than is given, and one just inside the true gap may be missed.", "The remaining notes are on the crystal's structure and ground state.", "The crystal lies 17 meV per atom above another structure of this formula, a measured one (COD 9005777) in space group P-1."]}, "run_times": {"this_property": ["Our DFT code, r²SCAN single point (60 atoms, 12 k-points): 9 s on 16 vCPUs (AMD EPYC).", "Our DFT code, HSE06 single point (60 atoms, 9 k-points): 1.7 min on 32 vCPUs (AMD EPYC).", "Our DFT code, r²SCAN single point with band energies (60 atoms, 30 k-points, bands at 4 k-points): 29 s on 16 vCPUs (AMD EPYC).", "Our DFT code, r²SCAN DFPT Γ-point phonons, permittivity and Born charges with their ground state (60 atoms, 12 k-points, further k-points of its own for the field's response): 4.5 min on 16 vCPUs (AMD EPYC).", "pydefect, finite-size charge corrections, 46 runs: 2 to 9 s each on 4 vCPUs (AMD EPYC), summing to 3.0 min.", "Its runs, timed or not, include those on the perfect crystal, and the semilocal search for the defect's structures."]}}